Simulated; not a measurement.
{"step": "TiCpCl3* + H* → TiCl3* + CpH*", "abbreviations": {"CpH": "cyclopentadiene, C5H6", "Cp": "cyclopentadienyl, C5H5"}, "face": "TiN(100)", "about": "Part of a network of reactions for the thermal atomic layer deposition of TiN on itself. The slab was cut from the crystal at rev-vdW-DF2's lattice (a = 4.230 Å), and is 6.4 Å thick, with its lowest 50% of atoms held and N and Ti outermost. In rev-vdW-DF2 it had the lowest surface energy of 6 endings with the film's own formula, of 6 low-index faces that aren't polar, each in its smallest cell. In rev-vdW-DF2's tests of this slab with Cl, CO and an adatom, a finer k-mesh than the energies' moved an energy of adsorption by up to 0.03 eV (1.4%), a wider cell (where the site was the same) by 0.010 eV (0.5%), and more held layers by 0.12 eV (6.2%), where the percentages are of those energies' mean size. Its low work function can bring the program's warning of density in the vacuum, but 7.5 Å more vacuum moved the energies of NH₃, NH₂ and Br by under 0.001 eV (0.1% of their binding). Vibrations are taken on a rigid slab, so by the reduced mass the stretch of a bond to one of its N, other than H's, can be a quarter or more too low.", "method": "Plane-wave PAW DFT in our DFT code. rev-vdW-DF2 made the structures and vibrations, from starts that learned potentials proposed, and r²SCAN+rVV10, optB88-vdW and RPBE are single points on those structures. optB88-vdW is close kin to rev-vdW-DF2, so their agreement shows little, and RPBE has no dispersion, so it binds large fragments too weakly. A star marks what is adsorbed. Each fragment is alone in its cell on a clean face, where a film that grows is crowded and rough. Energies are electronic, with no zero-point energy unless they say so. The slab is Ti48N48, with its lowest 48 atoms held, in a cell of 1.07 nm² by 25 Å, with a dipole correction. Its k-mesh is 2×2 shifted for structures and 3×3 for energies, which are extrapolated from a Gaussian smearing of 0.2 eV. Each energy had a search for lower electronic states. rev-vdW-DF2's also tested for a magnet, and the other methods have spin only where it found one. Wavenumbers are with the slab held still, so by the reduced mass the stretch of a bond to one of its atoms is too low, by up to about half where that atom is much the lighter. Reactants and products are each at their lowest found, and apart, from runs that aren't among those timed here. For a metal complex that any cycle doses, a whole silane, H2, O2, O3 and N2O, that is only among the forms in which it lands from the gas. Atoms count as bonded within 1.22 times the sum of their covalent radii plus 0.1 Å, and hollows of different stacking aren't told apart.", "search": "The learned potential PET-MAD began 64 scans, and refined the lowest. Another learned potential climbed from 32 copies of the lowest tops. DFT tried 1 of the lowest paths, and a lower one may exist. Moves between sites and conformers are taken to be faster than the step. One calculator jumped between all these structures, which is the likely cause of any warning on its trajectory's energy.", "known_errors": ["Against 15 barriers of small molecules on Ru, Rh, Ir and NiAl, derived from measurements (three are those of functionals that match molecular beams, one of them RPBE), the mean absolute error was 0.41 eV (46% of the mean size) in rev-vdW-DF2, 0.50 (55%) in r²SCAN+rVV10, 0.35 (39%) in optB88-vdW and 0.16 (18%) in RPBE. On average rev-vdW-DF2 put the 7 from the gas 0.56 eV (77%) too low, the 5 splittings on the surface 0.29 eV (31%) too low and the 3 recombinations 0.28 eV (22%) too high. In rev-vdW-DF2, 29 differences between them of over 0.2 eV (0.87 on average) were 58% off, and 86% had the right sign. So rev-vdW-DF2 missed our pass mark (0.2 eV and 25%, with differences under 50% off and 85% right in sign). RPBE met it. Trends between faces are barely tested. No measured case had a halogen, a precursor or a large ligand, or was on Mo or a silicide.", "In all 26 whole reactions that were checked against tabulated enthalpies (of metal halides, carbonyls and RuO₄), all four methods put the way from the gaseous precursor to the film too far uphill, by a mean 1.6 to 1.9 eV a molecule (47% to 57% of the mean size). Their spread doesn't show this error, and how it's shared among the steps is unknown.", "A random 162 steps were searched again on PET-MAD alone, about three times as hard and from another seed. In rev-vdW-DF2 its top was over 0.1 eV lower (about 14% of a typical barrier) in 24, and that much higher in 11. Only 10 of the lower ones were converged saddles that lead to the products, and those were at most 0.5 eV lower.", "As a test of the program alone, VASP made r²SCAN+rVV10 single points on the same structures for 1099 steps of smaller fragments without spin. Its barriers differed from our DFT code's by a mean 0.004 eV (0.6% of their mean size), and by at most 0.03."], "outcome": "The top is a saddle that was converged on DFT's forces, with a negative curvature along its mode. DFT relaxations from its two sides gave the structures before and after it. Those could stop at 0.05 eV/Å, so either may be a shelf and no true minimum. It's the highest point of a path of several stages, not all of which DFT followed.", "top_above_the_reactants_eV": {"rev-vdW-DF2": 0.05, "r²SCAN+rVV10": 0.44, "optB88-vdW": 0.16, "RPBE": 0.71, "range": "0.66 eV, 194% of their mean size (0.39 eV without RPBE)"}, "reaction_energy_eV": {"rev-vdW-DF2": -0.16, "r²SCAN+rVV10": 0.2, "optB88-vdW": -0.08, "RPBE": 0.54, "range": "0.70 eV, 286% of their mean size (0.36 eV without RPBE)", "signs": "differ"}, "rates": {"about": "By transition-state theory, at kT/h over the highest in free energy of the top and the two sides, with no tunnelling, diffusion or count of equivalent paths. Where two fragments meet, a constant is per site, and is to be multiplied by both coverages. The adsorbate's atoms vibrate harmonically on a rigid slab, with imaginary modes and those under 50 cm⁻¹ raised to that, which understates the entropy of what is loosely bound.", "°C": [200, 300, 400], "forward": {"rev-vdW-DF2_zero_point_change_to_the_top_eV": -0.04, "rev-vdW-DF2_prefactor_over_the_top_at_300_°C_per_s": "6.4e+11", "log10_rate_constant_per_s": {"rev-vdW-DF2": [11.6, 11.6, 11.7], "r²SCAN+rVV10": [7.5, 8.2, 8.8], "optB88-vdW": [10.5, 10.7, 10.9], "RPBE": [4.6, 5.9, 6.8], "range": [7.0, 5.7, 4.9], "range_without_RPBE": [4.1, 3.4, 2.9]}}, "backward": {"rev-vdW-DF2_zero_point_change_to_the_top_eV": -0.14, "rev-vdW-DF2_prefactor_over_the_top_at_300_°C_per_s": "5.9e+11", "log10_rate_constant_per_s": {"rev-vdW-DF2": [10.9, 11.1, 11.3], "r²SCAN+rVV10": [10.7, 10.9, 11.1], "optB88-vdW": [10.7, 10.9, 11.1], "RPBE": [11.5, 11.6, 11.7], "range": [0.8, 0.7, 0.6], "range_without_RPBE": [0.2, 0.2, 0.2]}}}, "in_rev-vdW-DF2": {"apart": {"TiCpCl3*": "Cl to 1 Ti (×3)", "H*": "H to 1 Ti", "TiCl3*": "Ti to 1 N and 4 Ti; Cl to 1 Ti (×3)", "CpH*": "no bond to the slab"}, "along_the_path": {"before": {"eV_against_the_top_on_the_structures_mesh": -0.58, "parting_Ti1–C4_Å": 2.43, "forming_C6–H15_Å": 2.45, "bonded": "Ti to 1 N and 4 Ti; Cl to 1 Ti (×3); H to 1 Ti"}, "top": {"eV_against_the_top_on_the_structures_mesh": 0.0, "parting_Ti1–C4_Å": 2.43, "forming_C6–H15_Å": 1.42, "bonded": "Ti to 1 N and 4 Ti; Cl to 1 Ti (×3); H to 1 Ti"}, "after": {"eV_against_the_top_on_the_structures_mesh": -0.03, "parting_Ti1–C4_Å": 2.5, "forming_C6–H15_Å": 1.21, "bonded": "Ti to 1 N and 4 Ti; Cl to 1 Ti (×3)"}}, "at_the_top": {"bonds_to_the_slab_Å": {"Ti1–N(s)": [2.05], "Ti1–Ti(s)": [2.98, 3.05, 3.08, 3.17], "Cl12–Ti(s)": [2.46], "Cl13–Ti(s)": [2.51], "Cl14–Ti(s)": [2.48], "H15–Ti(s)": [2.05]}, "own_bonds_Å": {"Ti1–C4": 2.43, "C2–C4": 1.4, "Ti1–C6": 2.61, "C4–C6": 1.47, "C6–C8": 1.46, "C2–C10": 1.42, "C8–C10": 1.38, "Ti1–Cl12": 2.37, "Ti1–Cl13": 2.43, "Ti1–Cl14": 2.41, "Ti1–H15": 1.9}, "bader_charge_e": -0.8, "bader_charges_e": {"Ti1": 1.66, "C2": -0.03, "C4": -0.21, "C6": -0.09, "C8": -0.05, "C10": -0.03, "Cl12": -0.64, "Cl13": -0.67, "Cl14": -0.66}, "work_function_eV": {"clean": 3.17, "with_it": 4.16}, "d_band_centre_of_the_bonded_atoms_when_clean_eV": 0.79, "largest_move_of_a_slab_atom_Å": 0.15, "wavenumbers_cm-1": "645i 45 53 81 85 100 126 139 150 154 181 189 206 225 228 243 288 293 333 500 560 654 674 763 793 806 831 889 961 981 1047 1061 1087 1168 1223 1271 1357 1387 1426 1481 3037 3096 3108 3120 3135", "structure_Å": "Ti1 0.00 0.00 2.13; C2 0.84 1.53 4.96; H3 1.36 0.93 5.71; C4 -0.31 1.13 4.26; H5 -1.00 0.36 4.58; C6 -0.65 2.22 3.33; H7 -1.71 2.46 3.14; C8 0.33 3.27 3.58; H9 0.35 4.23 3.05; C10 1.22 2.83 4.53; H11 2.10 3.37 4.89; Cl12 2.31 0.44 2.42; Cl13 0.45 -2.36 2.49; Cl14 -2.34 -0.48 2.44; H15 -0.42 1.85 1.98; Ti(s) -2.12 -0.58 -0.03; Ti(s) 0.43 -2.29 -0.02; Ti(s) -0.41 1.97 -0.07; Ti(s) 2.14 0.28 -0.03; N(s) 0.01 -0.15 0.08"}}, "notes": ["TiCpCl3* is taken as it lands from the gas, with no full bond from its Ti to the slab. A form with one may be much lower, and may be the one in which it lands on another face."], "notes_on_the_results": {"doubts": ["The minimum just before the top, with the reactants side by side, lies 0.49 eV below them apart, so the barrier from there is that much higher."]}, "run_times": ["a search for a fragment's poses with the learned potential PET-MAD (110 atoms): 562 s on 16 vCPUs (AMD EPYC).", "a search for a step's saddles with the learned potential PET-MAD (111 atoms): 4,920 s on 16 vCPUs (AMD EPYC).", "rev-vdW-DF2 search for a saddle and its ends in our DFT code, with the learned potential PET-MAD choosing the steps (111 atoms): 1,120 s on 16 vCPUs (Intel Xeon).", "rev-vdW-DF2 relaxation of a slab in our DFT code (96 atoms): 72 s on 16 vCPUs (Intel Xeon).", "rev-vdW-DF2 single point on a slab in our DFT code, with a search for lower electronic states, 3 runs (96 to 111 atoms): 53 to 395 s each on 16 vCPUs (AMD EPYC, Intel Xeon).", "r²SCAN+rVV10 single point on a slab in our DFT code, with a search for lower electronic states, 2 runs (96 to 111 atoms): 141 to 254 s each on 16 vCPUs (AMD EPYC, Intel Xeon).", "optB88-vdW single point on a slab in our DFT code, with a search for lower electronic states, 2 runs (96 to 111 atoms): 53 to 77 s each on 16 vCPUs (AMD EPYC).", "RPBE single point on a slab in our DFT code, with a search for lower electronic states, 2 runs (96 to 111 atoms): 76 to 125 s each on 16 vCPUs (Intel Xeon).", "searches for saddles and their ends with a learned potential, and not DFT (111 atoms): 25 s on one shared H100.", "rev-vdW-DF2 force constants of an adsorbate by finite differences in our DFT code, 3 runs (111 atoms): 527 to 714 s each on 16 vCPUs (AMD EPYC)."]}